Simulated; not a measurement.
{"material": "amorphous SiO₂/largely crystalline HfO₂ with an oxide layer of 75% Rb and 25% Nb", "family": "dipole layers between amorphous silica and largely crystalline hafnia", "design": {"dopant": "Nb", "codopant": "Rb", "share": 75}, "added_cations_1e14_per_cm2": {"Nb": 1.81, "Rb": 5.44}, "method": "Learned potentials made this structure. NEP89 quenched the two films, and PET-MAD relaxed them, and then, with every mass set to 25 u, melted the middle of the stack at 5000 K, held it at 3200 K for 4.5 ps, cooled it to 1400 K in 9 ps and then to 100 K, and relaxed it. r²SCAN at 500 eV (PAW, Γ point, dipole correction) then relaxed it for up to 12 steps, towards 0.12 eV/Å. Atoms tagged 0 stayed where the potentials put them, and those tagged 2 moved as one body. The undoped stacks' and crystalline oxides' values were calculated beforehand in the DFT code, with the same PAW files. A threshold shift is the vacuum step of a blank, which is the same stack with a layer of HfO₂, less this stack's.", "check_against_measurements": "This method missed its check: for six elements, differences between mean shifts were 0.32 V off, where 0.25 was allowed and predicting no change gives 0.44. That supports a large change's direction, and not its size. The other quantities are unchecked. No measured shift was compared for Nb. No measured shift was compared for Rb.", "limits": "There is no silicon channel, gate metal or fixed charge, and the layer was put at the interface by hand. The potentials have no explicit long-range electrostatics. PET-MAD's energies favour large dipoles more than r²SCAN's do, so it probably exaggerates differences between layers. The slab's free faces can set its gap. The melt's height is fixed by an assumed volume for each oxide, which the added thickness mostly repeats.", "note": "This is one small glass. Its step scatters from glass to glass by 0.6 to 1.2 V, depending on the layer, so only the mean of many is a prediction. A state's shares are as the DFT code divides it among the atoms, and another division would give other shares.", "zero_of_the_shifts": "The blank only adds HfO₂ to HfO₂, which should shift nothing, yet its vacuum step lies 0.26 ± 0.05 V from that of the stack with no layer, for an unknown cause. So the zero of these shifts is unsure by about that much, and those from the blank were mostly more negative than the measured ones.", "threshold_shift_of_all_cells_V": {"mean": -1.664, "standard_error": 0.115, "cells": 126, "mean_from_the_stack_with_no_layer": -1.396}, "r2SCAN": {"vacuum_step_hafnia_less_silica_eV": 0.023, "slab_gap_eV": 3.785, "highest_filled_state_shares": {"O": 0.95, "Si": 0.0, "Hf": 0.04, "Rb": 0.0, "Nb": 0.0}, "lowest_empty_state_shares": {"O": 0.37, "Si": 0.04, "Hf": 0.05, "Rb": 0.02, "Nb": 0.51}, "threshold_shift_V": -1.667, "largest_force_left_eV_per_angstrom": 0.112, "dopants": {"Nb": {"effective_coordination_number": 3.8, "oxygen_bond_angstrom": 1.879, "share_of_its_oxygens_on_Si": 0.11, "share_of_its_oxygens_on_Hf": 0.67}, "Rb": {"effective_coordination_number": 5.76, "oxygen_bond_angstrom": 2.942, "share_of_its_oxygens_on_Si": 0.48, "share_of_its_oxygens_on_Hf": 0.56}}, "Si_O_Si_bridges": 46, "oxygens_on_one_Si": 5, "O_O_bonds": 0}, "structure_from_the_learned_potentials": {"cell_angstrom": [10.5, 10.5, 30.0], "elements": "O O O O O O Si Si Si O O O Si O Si Si Si Si O O O O O Si O O O Si O O Si O O O Si O O O Si O O Si O O O O O Si Si O Si O O O O O Si O O Si O Si O Si Si Si O O Si O O O O Hf Hf O Hf Hf O O Hf O O O Hf O O O O O O O Hf O Hf O O O O O Hf Hf O O O Hf Hf Hf O Hf O Hf O O O Hf O Hf O O O O O Hf O O O O O Hf O O Hf O Hf O O O Hf O O Hf Hf O Rb O O Rb Nb Rb O O O Nb Rb O Rb Rb O O", "tags": "1100110000001101000110000111010110110110110000010000101110000101010101111222211212222121212221212122212221121111211212122121111222121111111122121111111111111111", "positions_angstrom": [[0.829, 3.91, 10.899], [2.183, 6.619, 14.107], [2.245, 6.961, 6.279], [9.739, 0.756, 5.492], [0.856, 1.276, 11.483], [7.407, 10.075, 10.279], [4.377, 3.445, 7.06], [8.325, 4.834, 6.841], [2.793, 5.748, 7.207], [3.972, 4.904, 6.428], [1.731, 2.239, 9.131], [9.006, 8.667, 5.82], [5.916, 9.743, 13.857], [4.785, 9.021, 12.903], [6.05, 4.673, 9.069], [8.115, 0.079, 11.696], [5.438, 9.182, 6.897], [8.047, 7.608, 6.617], [8.058, 1.578, 7.263], [1.02, 8.346, 12.373], [2.711, 6.294, 11.337], [2.16, 9.079, 8.03], [0.265, 2.458, 7.069], [9.608, 6.411, 8.852], [4.755, 3.789, 8.621], [7.06, 3.808, 10.066], [0.379, 5.811, 12.562], [0.842, 9.95, 11.624], [3.973, 8.956, 6.221], [8.927, 4.053, 11.904], [6.451, 1.424, 7.141], [7.822, 1.713, 11.658], [1.78, 4.572, 16.111], [10.213, 9.863, 7.7], [10.19, 4.967, 11.402], [9.518, 2.481, 9.853], [1.187, 9.284, 5.622], [5.3, 5.838, 10.016], [2.837, 5.708, 15.404], [9.506, 5.06, 7.954], [9.503, 6.01, 10.384], [1.661, 6.861, 12.579], [5.422, 9.258, 8.54], [1.712, 4.614, 7.679], [3.032, 2.526, 6.947], [6.487, 8.022, 6.49], [5.645, 2.652, 6.429], [3.814, 6.659, 10.097], [9.346, 2.083, 6.403], [3.34, 6.514, 8.52], [2.411, 8.58, 6.494], [6.914, 4.845, 7.688], [6.511, 8.748, 14.983], [8.411, 7.38, 8.226], [0.651, 9.573, 10.077], [9.633, 10.099, 12.019], [0.608, 2.365, 10.328], [0.404, 7.352, 8.623], [8.251, 6.157, 5.904], [1.647, 2.975, 7.701], [6.047, 0.08, 6.337], [3.991, 9.452, 11.537], [5.942, 1.275, 8.674], [8.272, 2.998, 10.801], [10.173, 9.781, 6.079], [5.956, 10.404, 9.574], [8.738, 3.546, 5.919], [4.882, 0.115, 10.784], [0.667, 8.96, 8.644], [2.813, 6.676, 16.76], [2.564, 10.123, 11.853], [5.217, 0.571, 14.49], [4.242, 5.181, 14.934], [2.05, 4.401, 22.975], [9.047, 4.395, 22.981], [0.298, 0.26, 22.684], [0.303, 6.984, 24.077], [7.229, 7.912, 20.447], [5.505, 6.976, 20.063], [7.301, 5.51, 22.696], [7.222, 9.045, 16.882], [7.301, 0.261, 22.69], [5.552, 5.841, 24.508], [0.282, 2.981, 22.492], [3.799, 1.732, 24.076], [9.1, 5.075, 16.284], [2.048, 0.592, 24.493], [5.195, 2.563, 16.746], [5.547, 3.029, 24.461], [2.047, 9.327, 20.888], [2.058, 8.284, 24.44], [3.817, 8.234, 22.488], [0.294, 1.733, 24.075], [8.902, 6.911, 20.103], [3.808, 6.986, 24.076], [4.152, 1.4, 19.598], [9.054, 8.282, 24.453], [7.263, 9.268, 18.963], [2.054, 5.845, 24.499], [2.042, 3.031, 24.442], [5.554, 9.646, 22.972], [0.228, 7.919, 20.2], [9.05, 0.586, 24.501], [3.803, 0.261, 22.682], [5.558, 8.283, 24.451], [0.311, 2.986, 20.293], [5.543, 0.094, 19.165], [5.553, 4.396, 22.984], [3.753, 9.356, 18.952], [3.631, 3.183, 20.354], [7.824, 4.34, 18.668], [7.509, 3.127, 20.303], [5.545, 0.586, 24.499], [1.969, 1.77, 20.621], [2.164, 6.907, 19.815], [7.297, 1.732, 24.083], [5.565, 9.462, 20.892], [9.049, 9.646, 22.974], [5.589, 10.27, 17.147], [9.056, 5.839, 24.505], [3.807, 2.982, 22.495], [0.387, 9.446, 18.93], [3.805, 5.508, 22.691], [9.145, 0.184, 19.142], [9.158, 1.74, 20.442], [5.577, 3.846, 20.749], [7.085, 1.426, 19.19], [9.041, 3.03, 24.459], [7.295, 2.979, 22.498], [2.052, 9.65, 22.968], [9.097, 9.406, 20.796], [0.3, 5.507, 22.69], [3.79, 8.013, 20.388], [1.945, 4.267, 20.909], [2.14, 0.255, 19.333], [9.146, 4.191, 20.913], [0.423, 1.446, 18.661], [8.734, 10.229, 17.099], [1.386, 2.57, 16.97], [3.214, 4.107, 18.615], [0.297, 8.232, 22.491], [7.306, 6.986, 24.083], [1.872, 5.56, 18.195], [7.307, 8.231, 22.493], [7.961, 2.409, 16.382], [7.687, 7.118, 17.382], [2.875, 2.139, 15.224], [0.872, 9.024, 16.132], [8.931, 5.722, 17.907], [3.963, 2.404, 12.449], [7.193, 10.102, 12.928], [2.688, 0.876, 17.393], [4.06, 8.196, 10.52], [4.236, 1.26, 16.105], [6.684, 6.042, 14.099], [0.055, 1.929, 15.915], [0.577, 3.168, 13.782], [5.413, 5.268, 17.558], [0.109, 6.718, 18.277], [0.446, 4.031, 18.44]]}, "structure_after_r2SCAN": {"cell_angstrom": [10.5, 10.5, 30.0], "elements": "O O O O O O Si Si Si O O O Si O Si Si Si Si O O O O O Si O O O Si O O Si O O O Si O O O Si O O Si O O O O O Si Si O Si O O O O O Si O O Si O Si O Si Si Si O O Si O O O O Hf Hf O Hf Hf O O Hf O O O Hf O O O O O O O Hf O Hf O O O O O Hf Hf O O O Hf Hf Hf O Hf O Hf O O O Hf O Hf O O O O O Hf O O O O O Hf O O Hf O Hf O O O Hf O O Hf Hf O Rb O O Rb Nb Rb O O O Nb Rb O Rb Rb O O", "tags": "1100110000001101000110000111010110110110110000010000101110000101010101111222211212222121212221212122212221121111211212122121111222121111111122121111111111111111", "positions_angstrom": [[0.798, 3.931, 10.832], [2.316, 6.616, 13.994], [2.245, 6.961, 6.279], [9.739, 0.756, 5.492], [0.846, 1.278, 11.445], [7.486, 10.103, 10.151], [4.377, 3.445, 7.06], [8.325, 4.834, 6.841], [2.793, 5.748, 7.207], [3.972, 4.904, 6.428], [1.731, 2.239, 9.131], [9.006, 8.667, 5.82], [5.995, 9.597, 13.709], [4.767, 8.946, 12.845], [6.05, 4.673, 9.069], [8.163, 0.045, 11.602], [5.438, 9.182, 6.897], [8.047, 7.608, 6.617], [8.058, 1.578, 7.263], [1.06, 8.354, 12.343], [2.712, 6.278, 11.27], [2.16, 9.079, 8.03], [0.265, 2.458, 7.069], [9.608, 6.411, 8.852], [4.755, 3.789, 8.621], [7.049, 3.796, 10.079], [0.396, 5.832, 12.527], [0.872, 9.971, 11.601], [3.973, 8.956, 6.221], [8.933, 4.034, 11.899], [6.451, 1.424, 7.141], [7.821, 1.684, 11.644], [2.027, 4.535, 15.849], [10.213, 9.863, 7.7], [10.18, 4.973, 11.396], [9.505, 2.47, 9.826], [1.187, 9.284, 5.622], [5.312, 5.853, 9.993], [3.096, 5.645, 15.166], [9.506, 5.06, 7.954], [9.473, 6.014, 10.381], [1.698, 6.867, 12.518], [5.422, 9.258, 8.54], [1.712, 4.614, 7.679], [3.032, 2.526, 6.947], [6.487, 8.022, 6.49], [5.645, 2.652, 6.429], [3.824, 6.674, 10.08], [9.346, 2.083, 6.403], [3.34, 6.514, 8.52], [2.411, 8.58, 6.494], [6.914, 4.845, 7.688], [6.61, 8.563, 14.777], [8.411, 7.38, 8.226], [0.67, 9.579, 10.061], [9.671, 10.093, 11.974], [0.599, 2.37, 10.31], [0.404, 7.352, 8.623], [8.251, 6.157, 5.904], [1.647, 2.975, 7.701], [6.047, 0.08, 6.337], [3.995, 9.466, 11.507], [5.942, 1.275, 8.674], [8.278, 2.978, 10.794], [10.173, 9.781, 6.079], [5.984, 10.401, 9.561], [8.738, 3.546, 5.919], [4.945, 0.099, 10.79], [0.667, 8.96, 8.644], [3.219, 6.539, 16.552], [2.575, 10.146, 11.826], [5.439, 0.501, 14.296], [4.427, 5.093, 14.519], [2.338, 4.267, 22.626], [9.335, 4.261, 22.632], [0.586, 0.126, 22.334], [0.592, 6.85, 23.727], [7.523, 7.764, 20.112], [5.792, 6.854, 19.693], [7.589, 5.376, 22.347], [7.505, 8.92, 16.603], [7.589, 0.127, 22.341], [5.841, 5.707, 24.158], [0.571, 2.847, 22.143], [4.088, 1.598, 23.727], [9.384, 4.953, 15.91], [2.336, 0.458, 24.144], [5.605, 2.494, 16.492], [5.835, 2.895, 24.111], [2.329, 9.203, 20.541], [2.346, 8.15, 24.09], [4.105, 8.1, 22.138], [0.582, 1.599, 23.726], [9.198, 6.792, 19.736], [4.096, 6.852, 23.726], [4.461, 1.284, 19.26], [9.342, 8.148, 24.104], [7.554, 9.136, 18.636], [2.342, 5.711, 24.15], [2.33, 2.897, 24.093], [5.842, 9.512, 22.622], [0.516, 7.818, 19.852], [9.338, 0.452, 24.152], [4.091, 0.127, 22.332], [5.846, 8.149, 24.102], [0.591, 2.873, 19.963], [5.84, -0.032, 18.866], [5.841, 4.262, 22.634], [4.046, 9.245, 18.626], [3.917, 3.049, 20.009], [8.121, 4.208, 18.3], [7.794, 3.008, 19.948], [5.833, 0.452, 24.149], [2.268, 1.651, 20.291], [2.453, 6.796, 19.51], [7.585, 1.598, 23.734], [5.855, 9.312, 20.555], [9.337, 9.512, 22.624], [5.88, 10.183, 16.862], [9.344, 5.705, 24.156], [4.096, 2.848, 22.145], [0.677, 9.348, 18.582], [4.093, 5.374, 22.342], [9.418, 0.082, 18.819], [9.45, 1.616, 20.116], [5.863, 3.724, 20.378], [7.398, 1.285, 18.866], [9.329, 2.896, 24.109], [7.584, 2.845, 22.148], [2.34, 9.516, 22.618], [9.386, 9.278, 20.443], [0.588, 5.373, 22.341], [4.089, 7.898, 20.052], [2.228, 4.161, 20.536], [2.422, 0.135, 19.014], [9.431, 4.067, 20.557], [0.71, 1.358, 18.336], [9.005, 10.114, 16.75], [1.692, 2.487, 16.695], [3.426, 3.877, 18.231], [0.586, 8.098, 22.141], [7.594, 6.852, 23.733], [2.151, 5.445, 17.932], [7.595, 8.097, 22.143], [8.317, 2.272, 15.948], [8.016, 6.989, 17.017], [3.251, 2.17, 15.043], [1.137, 9.038, 15.749], [9.261, 5.568, 17.552], [4.677, 2.854, 12.662], [7.234, 9.914, 12.729], [2.97, 0.775, 17.1], [4.022, 8.22, 10.467], [4.56, 1.216, 15.926], [7.116, 5.914, 14.084], [0.425, 1.851, 15.552], [1.189, 3.202, 13.538], [5.686, 5.15, 17.304], [0.416, 6.62, 17.914], [0.66, 3.963, 18.109]]}, "run_times": ["melt and quench of 2 cells with the learned potential PET-MAD, 64 runs (160 atoms): 2,134 to 6,205 s each on 4 vCPUs (AMD EPYC, Intel Xeon).", "r²SCAN relaxation, 126 runs (160 atoms): 122 to 906 s each on 16 vCPUs (AMD EPYC, Intel Xeon).", "HSE06 single point, 4 runs (160 atoms): 405 to 897 s each on 16 vCPUs (AMD EPYC, Intel Xeon)."]}